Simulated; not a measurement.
{"formula": "RhSi", "space_group": "P2_1/c", "property": "relaxed structure and ground state", "method": {"name": "r²SCAN", "program": "VASP 6.6.1", "in_general": "The crystal is relaxed with density functional theory in VASP, a plane-wave PAW code, using r²SCAN, a meta-GGA functional, with spin. DFT starts from a learned potential's guess (PET-MAD or PET-OMat) where that lies near the starting structure, and from the starting structure too where the guess goes far. A few collinear magnetic orders are tried wherever a moment survives, and the relaxation keeps the starting symmetry unless such an order lowers it. All this is at 0 K, for perfectly ordered crystals, without zero-point energy, spin–orbit coupling, a Hubbard U or long-range dispersion forces. VASP gives the energies, forces and stresses, and our own optimiser moves the atoms and the cell, with the stress corrected for the finite cutoff."}, "values": {"volume_Å3_per_atom": 13.2, "density_g_per_cm3": 8.24, "formation_energy_eV_per_atom": -0.816, "cohesive_energy_eV_per_atom": 5.86, "band_gap_eV": 0.0, "magnetic_order": "none"}, "structure": {"cell": {"a": 4.562, "b": 4.565, "c": 5.588, "beta": 114.83}, "sites": [["Rh", "4e", 0.2001, 0.1429, 0.3797], ["Si", "4e", 0.2846, 0.6458, 0.5547]], "relaxed_in": "r²SCAN", "starting_structure": "a measured one from the Crystallography Open Database", "before_relaxation": {"space_group": "P2_1/c", "cell": {"a": 4.588, "b": 4.568, "c": 5.535, "beta": 115.92}, "sites": [["Rh", "4e", 0.1994, 0.1499, 0.3994], ["Si", "4e", 0.303, 0.638, 0.606]]}}, "measured": ["Measured at an unlisted temperature: a = 4.588 Å, b = 4.568 Å, c = 5.535 Å and β = 115.92° (Schellenberg et al., Journal of the Less-Common Metals 109, 261, 1985; COD 1540903). The relaxed volume is 1.2% larger. In the measured cell, the relaxed fractional coordinates put every atom within 0.27 Å of its measured place."], "notes_on_the_results": {"notes": ["Relaxed RhSi: space group P2_1/c, 8 atoms in the primitive cell, 13.20 Å³ per atom, 8.24 g/cm³", "Neighbours: Rh has 7 Si (6 at 2.40 to 2.58 and 1 at 3.05 Å) and 6 Rh at 2.81 to 2.98 Å. Si has 7 Rh (6 at 2.40 to 2.58 and 1 at 3.05 Å) and 4 Si (1 at 2.65, 1 at 2.75 and 2 at 2.95 Å).", "DFT ends in this structure both from the starting structure and from a learned potential's guess.", "Formation energy: −0.816 eV per atom, from fcc Rh (space group Fm-3m) and Si (space group Fd-3m).", "Cohesive energy: 5.86 eV per atom, from free atoms. The elements' own are Rh 5.42, Si 4.67. These all leave out spin–orbit coupling, which usually lowers a free atom's energy more than a bound one's, and so would probably lower the crystal's cohesive energy by up to about 0.10 eV per atom.", "Magnetism: no moments. No lower state came from starting with parallel spins.", "Band gap (r²SCAN): none, as the valence and conduction bands overlap, by at least 0.41 eV. The density of states at the Fermi level, averaged over about 0.1 eV, is 0.07 per eV per atom."]}, "run_times": {"this_calculation": ["VASP, r²SCAN single point, 4 runs (8 atoms, light settings): from 2.1 min (252 k-points) to 4.2 min (252 k-points, spin-polarised) on 4 vCPUs (AMD EPYC), summing to 11 min.", "VASP, r²SCAN single point (8 atoms, 420 k-points): 72 s on 16 vCPUs (AMD EPYC).", "The learned potential PET-OMat, finite-difference Hessian to precondition DFT's relaxation, 3 runs (8 atoms): 10 to 14 s each on 4 vCPUs (AMD EPYC), summing to 37 s.", "VASP, r²SCAN relaxation, 2 runs (8 atoms): 65 s (72 k-points, 2 steps) and 2.3 min (192 k-points, 3 steps) on 16 vCPUs.", "VASP, r²SCAN relaxation (8 atoms, 48 k-points, 7 steps): 8.7 min on 4 vCPUs (AMD EPYC).", "VASP, r²SCAN single point with band energies (8 atoms, 420 k-points, bands at 1,441 k-points): 9.2 min on 16 vCPUs (AMD EPYC).", "Together these used 5.0 vCPU-hours."]}}